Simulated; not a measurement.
{"formula": "Li7VN4", "space_group": "P4_2/nmc", "property": "band gap", "method": {"name": "HSE06, without phonons or spin–orbit coupling, but for the values that name the coupling", "program": "dft", "known_error": "In our tests on 150 semiconductors to which it gave 1 to 4 eV, HSE06 missed the measured gap by 0.3 eV on average, and was up to about 1 eV too narrow in ionic ones."}, "notes": ["The remaining notes are on the crystal's structure and ground state.", "A real form can lie above another if it is made at high pressure or temperature. DFT can also misrank two forms, as r²SCAN puts rutile above anatase, and hcp Co above bcc."], "caution": "The crystal's structure or ground state is in some doubt; see the notes after the results.", "structure": {"origin_choice": 2, "cell": {"a": 6.708, "c": 4.841}, "sites": [["Li", "2a", 0.75, 0.25, 0.75], ["Li", "4d", 0.25, 0.25, 0.1696], ["Li", "8f", 0.0136, 0.9864, 0.25], ["V", "2b", 0.75, 0.25, 0.25], ["N", "8g", 0.25, 0.5251, 0.9623]], "relaxed_in": "r²SCAN", "starting_structure": "a measured one from the Crystallography Open Database"}, "values": {"band_gap_eV": 3.47, "gap_type": "direct", "valence_top_at": "Γ", "conduction_bottom_at": "Γ", "least_direct_gap_eV": 3.47, "band_gap_with_spin_orbit_eV": 3.47}, "ground_state": {"method": "r²SCAN", "program": "dft", "energy_above_hull_meV_per_atom": 8, "band_gap_eV": 2.62, "magnetic_order": "none"}, "notes_on_the_results": {"notes": ["Spin–orbit coupling doesn't change the gap in r²SCAN on this structure, and so is taken not to change HSE06's.", "The remaining notes are on the crystal's structure and ground state.", "The crystal lies 8 meV per atom above another structure of this formula, in space group Pa-3."]}, "run_times": {"this_property": ["HSE06 single point with band energies (24 atoms, 54 k-points, bands at 4 k-points): 22 s on 16 vCPUs (AMD EPYC).", "r²SCAN+SOC single point with band energies (24 atoms, 48 k-points, with a search for the band edges over many further k-points): 9 s on 16 vCPUs (AMD EPYC).", "Together these used 8.3 vCPU-minutes.", "Of these, the runs added for a study of the band edges with spin–orbit coupling (methods run: r²SCAN+SOC) used 2.4 vCPU-minutes.", "A calculation may also rest on runs that weren't added for it."]}}